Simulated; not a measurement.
{"formula": "BaNbSbO6", "space_group": "P-31c", "property": "orbital make-up of the electronic states", "method": {"name": "r²SCAN, with Löwdin's projections of the states", "program": "our DFT code", "known_error": "In our tests on 61 crystals, our DFT code and VASP agreed within 0.05 eV on a centre and 1 point on a share nine times in ten, but another choice of orbitals often changes a share by 10 to 60% of itself, and typically moves a centre by 0.1 eV, or by 0.3 for an early metal's d and 0.7 for a metal's p."}, "notes": ["Our DFT code projects the states on free atoms' orbitals, made orthogonal by Löwdin's method, and our own script averages over energy, so counts and shares are approximate.", "A shell's centre is the mean energy of the middle 80% of its filled states, over all its element's atoms, and its marks are the means around their 10% and 90% points. Its count includes its share of the bonds, so a formally empty shell has one too.", "What a shell has below the lowest energy that is counted, as in the 2s bands of N, O and F, is left out, so its count can be short.", "Energies are from the valence-band top, and states are counted down to −12 eV, or −17 for Ba 5p and Sb 5s. A shell may have gaps between its marks, so its centre is a mean and needn't be a level. Weight in a distant band can pull a mark far out, and the centre too.", "The shares of the highest filled and the lowest empty state are means over any states that are degenerate with them. Those within 0.3 eV can differ, since a flatter band nearby can outweigh that state.", "The rest of the states lies in shells that aren't named, such as most elements' outer s, or in no orbital, as between the atoms. Most metals' empty p shells aren't projected on, so their neighbours' counts and shares take in part of that weight.", "The empty d shell of Ba is projected on for the shares, and not for the counts.", "The d shell of Ba is wide enough to take in part of the neighbours' states, so its weight in the filled states can be too high.", "These states are calculated without spin–orbit coupling, which would split Ba 5p and Sb 5p.", "The remaining notes are on the crystal's structure and ground state.", "In a wide-gap oxide of Ti, V, Nb, Ta, Mo or W, the gap in r²SCAN is typically 0 to 15% below the measured edge of absorption, by our tests."], "structure": {"cell": {"a": 5.368, "c": 11.401}, "sites": [["Ba", "2b", 0, 0, 0], ["Nb", "2c", "1/3", "2/3", 0.25], ["Sb", "2d", "2/3", "1/3", 0.25], ["O", "12i", 0.0012, 0.393, 0.6523]], "relaxed_in": "r²SCAN", "starting_structure": "a calculated one from the Alexandria database"}, "values": {"filled_shells": {"Ba 5p": {"electrons_per_atom": 5.9, "centre_eV": -9.81, "lower_mark_eV": -9.9, "upper_mark_eV": -9.0}, "Nb 4d": {"electrons_per_atom": 2.5, "centre_eV": -3.16, "lower_mark_eV": -4.8, "upper_mark_eV": -1.4}, "Sb 5s": {"electrons_per_atom": 0.7, "centre_eV": -7.08, "lower_mark_eV": -7.5, "upper_mark_eV": -5.5}, "Sb 5p": {"electrons_per_atom": 1.0, "centre_eV": -4.11, "lower_mark_eV": -4.6, "upper_mark_eV": -2.2}, "O 2p": {"electrons_per_atom": 5.0, "centre_eV": -1.79, "lower_mark_eV": -4.6, "upper_mark_eV": -0.4}}, "shares_within_0.3_eV_of_the_valence_band_top_percent": {"O 2p": 95, "Ba 5d": 1, "the rest": 3}, "shares_within_0.3_eV_of_the_conduction_band_bottom_percent": {"Nb 4d": 54, "Sb 5s": 18, "O 2p": 17, "Ba 5d": 1, "the rest": 10}, "shares_of_the_highest_filled_state_percent": {"O 2p": 95, "the rest": 5}, "shares_of_the_lowest_empty_state_percent": {"Nb 4d": 53, "Sb 5s": 19, "O 2p": 15, "the rest": 12}}, "ground_state": {"method": "r²SCAN", "program": "our DFT code", "energy_above_hull_meV_per_atom": 47, "magnetic_order": "none"}, "notes_on_the_results": {"notes": ["The highest energy at which Ba 5p holds most of the states is −9.70 eV, and the next band begins 2.30 eV above that."]}, "run_times": {"this_property": ["Our DFT code, r²SCAN single point with density of states, 2 runs (18 atoms, 108 k-points, 720-point k-mesh for the density of states): 19 s each on 16 vCPUs (AMD EPYC).", "Of these, the runs added for the analysis of the shells (methods run: r²SCAN) used 5.1 vCPU-minutes.", "Of these, the runs added for the analysis of the band edges (methods run: r²SCAN) used 5.1 vCPU-minutes.", "A calculation may also rest on runs that weren't added for it."]}}